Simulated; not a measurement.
{"material": "amorphous La₀.₆Hf₀.₄O₁.₇ on 4H-SiC", "family": "amorphous insulators on GaN and silicon carbide", "design": {"channel": "4H-SiC", "host": "La", "guest": "Hf", "share": 0.4, "nitrogen": 0}, "what": "one periodic stack of amorphous La₀.₆Hf₀.₄O₁.₇ and 4H-SiC(0001), with two interfaces", "formula": "Hf13La20C120H24O68Si120", "method": "Quenched from the melt with the learned potential PET-MAD, and partly relaxed in r²SCAN with the channel's inner planes held. The barriers use this stack's line-up, HSE06 edges for the channel, and dielectric-dependent PBE0 edges for the vibrating glass. The channel is two mirrored halves, whose backs are capped with hydrogen and face each other across a gap.", "check_against_measurements": {"summary": "Barriers for holes were compared with 18 photoemission values from three groups, mostly of simple oxides on GaN. A change of insulator within one group's values was 0.63 eV off, against 1.03 eV for predicting no change, but among the metal oxides alone it was hardly better than predicting no change. Barriers for electrons failed the same check (1.6 eV off, no better than no change), and oxynitrides, the interface's own dipole and the other properties are unchecked.", "properties": {"barrier for holes": {"bar": "missed, with an error in a change of 0.63 eV, where 0.5 was allowed and predicting no change gives 1.03", "least_change_taken_as_resolved": "0.65 eV"}}, "failed": {"barrier for electrons": "an error in a change of 1.63 eV, against a bar of 0.50 and 1.60 for predicting no change"}}, "known_limit": "Against 12 measured cases on GaN and SiC, ten of this method's conduction edges were within about 0.8 eV, as often high as low. MgO's was about 3 eV too low, and that of an oxide of Al and Ti 1.5 eV too high. So a change in the barrier for electrons between insulators was no better than predicting none.", "caveats": ["By our own rule, a cell is partly crystallised if its cations' strongest Bragg peak is over half a perfect crystal's. Glassy ones have 0.15 to 0.4 of it, and some lie between.", "The hybrid's gaps of these glasses can miss those of real films by about 2 eV either way. Silica's is 9.9 eV against a measured 8.9 (Afanas'ev and Stesmans, 2000), and MgO's barriers on GaN are 2.3 eV for holes and 0.1 for electrons, against a measured 1.2 and 2.8 (Supardan and colleagues, 2019)."], "quench_ps": 13.8, "partly_crystallised": false, "strongest_bragg_peak_of_the_cations": 0.308, "barriers_ev": {"electrons": 0.423, "holes": 2.108}, "r2scan_gap_at_one_k_point_ev": 2.453, "largest_force_left_ev_angstrom": 0.073, "structure_from_learned_potential": {"lattice_angstrom": [[9.228, 5.328, 0.0], [-9.228, 5.328, 0.0], [0.0, 0.0, 45.558]], "sites_fractional": [["Si", 0.0013, 0.5024, 0.6013], ["Si", 0.1706, 0.8336, 0.6016], ["Si", 0.9987, 0.0027, 0.6017], ["Si", 0.1689, 0.3341, 0.6006], ["Si", 0.3337, 0.6641, 0.6007], ["Si", 0.3327, 0.166, 0.6005], ["Si", 0.5031, 0.5015, 0.6012], ["Si", 0.6702, 0.8385, 0.6034], ["Si", 0.5034, 0.0026, 0.6012], ["Si", 0.6699, 0.3378, 0.6022], ["Si", 0.8351, 0.6711, 0.6017], ["Si", 0.8365, 0.1704, 0.602], ["C", 0.1682, 0.6672, 0.5875], ["C", 0.3356, 0.0006, 0.5876], ["C", 0.1665, 0.1668, 0.5873], ["C", 0.3361, 0.4999, 0.5873], ["C", 0.5019, 0.8343, 0.5884], ["C", 0.5016, 0.3341, 0.5879], ["C", 0.668, 0.6705, 0.5886], ["C", 0.8333, 0.0023, 0.5877], ["C", 0.6691, 0.1701, 0.5885], ["C", 0.8349, 0.5035, 0.5878], ["C", 0.0035, 0.8363, 0.5886], ["C", 0.0025, 0.336, 0.5879], ["Si", 0.1667, 0.6668, 0.5461], ["Si", 0.3336, 0.9999, 0.5461], ["Si", 0.1662, 0.1665, 0.546], ["Si", 0.3339, 0.4999, 0.546], ["Si", 0.5007, 0.8336, 0.5465], ["Si", 0.5004, 0.3335, 0.5463], ["Si", 0.6668, 0.6676, 0.5466], ["Si", 0.8329, 0.0002, 0.5464], ["Si", 0.667, 0.1673, 0.5466], ["Si", 0.8334, 0.5006, 0.5464], ["Si", 0.0006, 0.8338, 0.5466], ["Si", 0.0002, 0.3336, 0.5463], ["C", 0.1667, 0.5, 0.5326], ["C", 0.3333, 0.8333, 0.5326], ["C", 0.1667, 1.0, 0.5326], ["C", 0.3333, 0.3333, 0.5326], ["C", 0.5, 0.6667, 0.5326], ["C", 0.5, 0.1667, 0.5326], ["C", 0.6667, 0.5, 0.5326], ["C", 0.8333, 0.8333, 0.5326], ["C", 0.6667, 1.0, 0.5326], ["C", 0.8333, 0.3333, 0.5326], ["C", 0.0, 0.6667, 0.5326], ["C", 0.0, 0.1667, 0.5326], ["Si", 0.1667, 0.5, 0.491], ["Si", 0.3333, 0.8333, 0.491], ["Si", 0.1667, 1.0, 0.491], ["Si", 0.3333, 0.3333, 0.491], ["Si", 0.5, 0.6667, 0.491], ["Si", 0.5, 0.1667, 0.491], ["Si", 0.6667, 0.5, 0.491], ["Si", 0.8333, 0.8333, 0.491], ["Si", 0.6667, 1.0, 0.491], ["Si", 0.8333, 0.3333, 0.491], ["Si", 0.0, 0.6667, 0.491], ["Si", 0.0, 0.1667, 0.491], ["C", 0.1667, 0.6667, 0.4771], ["C", 0.3333, 0.0, 0.4771], ["C", 0.1667, 0.1667, 0.4771], ["C", 0.3333, 0.5, 0.4771], ["C", 0.5, 0.8333, 0.4771], ["C", 0.5, 0.3333, 0.4771], ["C", 0.6667, 0.6667, 0.4771], ["C", 0.8333, 0.0, 0.4771], ["C", 0.6667, 0.1667, 0.4771], ["C", 0.8333, 0.5, 0.4771], ["C", 0.0, 0.8333, 0.4771], ["C", 0.0, 0.3333, 0.4771], ["Si", 0.1667, 0.6667, 0.4357], ["Si", 0.3333, 0.0, 0.4357], ["Si", 0.1667, 0.1667, 0.4357], ["Si", 0.3333, 0.5, 0.4357], ["Si", 0.5, 0.8333, 0.4357], ["Si", 0.5, 0.3333, 0.4357], ["Si", 0.6667, 0.6667, 0.4357], ["Si", 0.8333, 0.0, 0.4357], ["Si", 0.6667, 0.1667, 0.4357], ["Si", 0.8333, 0.5, 0.4357], ["Si", 0.0, 0.8333, 0.4357], ["Si", 0.0, 0.3333, 0.4357], ["C", 1.0, 0.5, 0.422], ["C", 0.1667, 0.8333, 0.422], ["C", 0.0, 0.0, 0.422], ["C", 0.1667, 0.3333, 0.422], ["C", 0.3333, 0.6667, 0.422], ["C", 0.3333, 0.1667, 0.422], ["C", 0.5, 0.5, 0.422], ["C", 0.6667, 0.8333, 0.422], ["C", 0.5, 1.0, 0.422], ["C", 0.6667, 0.3333, 0.422], ["C", 0.8333, 0.6667, 0.422], ["C", 0.8333, 0.1667, 0.422], ["Si", 1.0, 0.5, 0.3805], ["Si", 0.1667, 0.8333, 0.3805], ["Si", 0.0, 0.0, 0.3805], ["Si", 0.1667, 0.3333, 0.3805], ["Si", 0.3333, 0.6667, 0.3805], ["Si", 0.3333, 0.1667, 0.3805], ["Si", 0.5, 0.5, 0.3805], ["Si", 0.6667, 0.8333, 0.3805], ["Si", 0.5, 1.0, 0.3805], ["Si", 0.6667, 0.3333, 0.3805], ["Si", 0.8333, 0.6667, 0.3805], ["Si", 0.8333, 0.1667, 0.3805], ["C", 0.1667, 0.6667, 0.3666], ["C", 0.3333, 0.0, 0.3666], ["C", 0.1667, 0.1667, 0.3666], ["C", 0.3333, 0.5, 0.3666], ["C", 0.5, 0.8333, 0.3666], ["C", 0.5, 0.3333, 0.3666], ["C", 0.6667, 0.6667, 0.3666], ["C", 0.8333, 0.0, 0.3666], ["C", 0.6667, 0.1667, 0.3666], ["C", 0.8333, 0.5, 0.3666], ["C", 0.0, 0.8333, 0.3666], ["C", 0.0, 0.3333, 0.3666], ["H", 0.1667, 0.6667, 0.3431], ["H", 0.3333, 0.0, 0.3431], ["H", 0.1667, 0.1667, 0.3431], ["H", 0.3333, 0.5, 0.3431], ["H", 0.5, 0.8333, 0.3431], ["H", 0.5, 0.3333, 0.3431], ["H", 0.6667, 0.6667, 0.3431], ["H", 0.8333, 0.0, 0.3431], ["H", 0.6667, 0.1667, 0.3431], ["H", 0.8333, 0.5, 0.3431], ["H", 0.0, 0.8333, 0.3431], ["H", 0.0, 0.3333, 0.3431], ["Si", 0.0018, 0.5021, 0.9996], ["Si", 0.1671, 0.8346, 0.0003], ["Si", 0.9988, 0.0019, 0.998], ["Si", 0.1642, 0.3325, 0.0021], ["Si", 0.3331, 0.6646, 0.0006], ["Si", 0.3341, 0.1713, 0.0008], ["Si", 0.5035, 0.5026, 0.9996], ["Si", 0.6665, 0.8334, 0.9979], ["Si", 0.4967, 0.9988, 0.9997], ["Si", 0.6671, 0.3324, 0.9996], ["Si", 0.8344, 0.6667, 0.9994], ["Si", 0.8249, 0.163, 0.9996], ["C", 0.1672, 0.6673, 0.0139], ["C", 0.3323, 0.0014, 0.0138], ["C", 0.164, 0.1659, 0.014], ["C", 0.3341, 0.4989, 0.0141], ["C", 0.4998, 0.8328, 0.0129], ["C", 0.5033, 0.3366, 0.0135], ["C", 0.6686, 0.6686, 0.0131], ["C", 0.8322, 0.0, 0.0127], ["C", 0.6628, 0.1655, 0.014], ["C", 0.8339, 0.4999, 0.0132], ["C", 0.9996, 0.8351, 0.0127], ["C", 0.9956, 0.3319, 0.0131], ["Si", 0.1667, 0.6669, 0.0553], ["Si", 0.3332, 0.0001, 0.0552], ["Si", 0.1657, 0.166, 0.0554], ["Si", 0.3339, 0.4999, 0.0555], ["Si", 0.5003, 0.8334, 0.0548], ["Si", 0.501, 0.3342, 0.0552], ["Si", 0.6671, 0.6672, 0.0548], ["Si", 0.8331, 0.9998, 0.0546], ["Si", 0.6659, 0.1664, 0.0553], ["Si", 0.8333, 0.5, 0.055], ["Si", 0.9997, 0.8339, 0.0548], ["Si", 0.9987, 0.3329, 0.0552], ["C", 0.1667, 0.5, 0.069], ["C", 0.3333, 0.8333, 0.069], ["C", 0.1667, 1.0, 0.069], ["C", 0.3333, 0.3333, 0.069], ["C", 0.5, 0.6667, 0.069], ["C", 0.5, 0.1667, 0.069], ["C", 0.6667, 0.5, 0.069], ["C", 0.8333, 0.8333, 0.069], ["C", 0.6667, 1.0, 0.069], ["C", 0.8333, 0.3333, 0.069], ["C", 0.0, 0.6667, 0.069], ["C", 0.0, 0.1667, 0.069], ["Si", 0.1667, 0.5, 0.1105], ["Si", 0.3333, 0.8333, 0.1105], ["Si", 0.1667, 1.0, 0.1105], ["Si", 0.3333, 0.3333, 0.1105], ["Si", 0.5, 0.6667, 0.1105], ["Si", 0.5, 0.1667, 0.1105], ["Si", 0.6667, 0.5, 0.1105], ["Si", 0.8333, 0.8333, 0.1105], ["Si", 0.6667, 1.0, 0.1105], ["Si", 0.8333, 0.3333, 0.1105], ["Si", 0.0, 0.6667, 0.1105], ["Si", 0.0, 0.1667, 0.1105], ["C", 0.1667, 0.6667, 0.1244], ["C", 0.3333, 0.0, 0.1244], ["C", 0.1667, 0.1667, 0.1244], ["C", 0.3333, 0.5, 0.1244], ["C", 0.5, 0.8333, 0.1244], ["C", 0.5, 0.3333, 0.1244], ["C", 0.6667, 0.6667, 0.1244], ["C", 0.8333, 0.0, 0.1244], ["C", 0.6667, 0.1667, 0.1244], ["C", 0.8333, 0.5, 0.1244], ["C", 0.0, 0.8333, 0.1244], ["C", 0.0, 0.3333, 0.1244], ["Si", 0.1667, 0.6667, 0.1658], ["Si", 0.3333, 0.0, 0.1658], ["Si", 0.1667, 0.1667, 0.1658], ["Si", 0.3333, 0.5, 0.1658], ["Si", 0.5, 0.8333, 0.1658], ["Si", 0.5, 0.3333, 0.1658], ["Si", 0.6667, 0.6667, 0.1658], ["Si", 0.8333, 0.0, 0.1658], ["Si", 0.6667, 0.1667, 0.1658], ["Si", 0.8333, 0.5, 0.1658], ["Si", 0.0, 0.8333, 0.1658], ["Si", 0.0, 0.3333, 0.1658], ["C", 1.0, 0.5, 0.1795], ["C", 0.1667, 0.8333, 0.1795], ["C", 0.0, 0.0, 0.1795], ["C", 0.1667, 0.3333, 0.1795], ["C", 0.3333, 0.6667, 0.1795], ["C", 0.3333, 0.1667, 0.1795], ["C", 0.5, 0.5, 0.1795], ["C", 0.6667, 0.8333, 0.1795], ["C", 0.5, 1.0, 0.1795], ["C", 0.6667, 0.3333, 0.1795], ["C", 0.8333, 0.6667, 0.1795], ["C", 0.8333, 0.1667, 0.1795], ["Si", 1.0, 0.5, 0.2211], ["Si", 0.1667, 0.8333, 0.2211], ["Si", 0.0, 0.0, 0.2211], ["Si", 0.1667, 0.3333, 0.2211], ["Si", 0.3333, 0.6667, 0.2211], ["Si", 0.3333, 0.1667, 0.2211], ["Si", 0.5, 0.5, 0.2211], ["Si", 0.6667, 0.8333, 0.2211], ["Si", 0.5, 1.0, 0.2211], ["Si", 0.6667, 0.3333, 0.2211], ["Si", 0.8333, 0.6667, 0.2211], ["Si", 0.8333, 0.1667, 0.2211], ["C", 0.1667, 0.6667, 0.2349], ["C", 0.3333, 0.0, 0.2349], ["C", 0.1667, 0.1667, 0.2349], ["C", 0.3333, 0.5, 0.2349], ["C", 0.5, 0.8333, 0.2349], ["C", 0.5, 0.3333, 0.2349], ["C", 0.6667, 0.6667, 0.2349], ["C", 0.8333, 0.0, 0.2349], ["C", 0.6667, 0.1667, 0.2349], ["C", 0.8333, 0.5, 0.2349], ["C", 0.0, 0.8333, 0.2349], ["C", 0.0, 0.3333, 0.2349], ["H", 0.1667, 0.6667, 0.2584], ["H", 0.3333, 0.0, 0.2584], ["H", 0.1667, 0.1667, 0.2584], ["H", 0.3333, 0.5, 0.2584], ["H", 0.5, 0.8333, 0.2584], ["H", 0.5, 0.3333, 0.2584], ["H", 0.6667, 0.6667, 0.2584], ["H", 0.8333, 0.0, 0.2584], ["H", 0.6667, 0.1667, 0.2584], ["H", 0.8333, 0.5, 0.2584], ["H", 0.0, 0.8333, 0.2584], ["H", 0.0, 0.3333, 0.2584], ["La", 0.2162, 0.0379, 0.9304], ["O", 0.3456, 0.4715, 0.6927], ["O", 0.5799, 0.7176, 0.7327], ["La", 0.9766, 0.2024, 0.929], ["O", 0.1276, 0.5059, 0.7291], ["La", 0.61, 0.2341, 0.804], ["Hf", 0.3277, 0.4642, 0.9401], ["O", 0.015, 0.6672, 0.6915], ["O", 0.6781, 0.3298, 0.9629], ["O", 0.2837, 0.8626, 0.9077], ["O", 0.8114, 0.3188, 0.9139], ["O", 0.3259, 0.1652, 0.6365], ["O", 0.6794, 0.3506, 0.6382], ["La", 0.326, 0.2057, 0.7426], ["O", 0.6652, 0.061, 0.8933], ["O", 0.2544, 0.1013, 0.8538], ["La", 0.4202, 0.0226, 0.8711], ["O", 0.6804, 0.8503, 0.6397], ["Hf", 0.1521, 0.2115, 0.8693], ["O", 0.1873, 0.834, 0.638], ["Hf", 0.6229, 0.1465, 0.934], ["O", 0.5656, 0.7578, 0.8063], ["O", 0.0742, 0.8655, 0.7987], ["O", 0.8077, 0.0468, 0.7635], ["O", 0.4733, 0.1628, 0.9128], ["Hf", 0.3463, 0.5775, 0.7309], ["O", 0.3019, 0.4125, 0.8544], ["O", 0.7135, 0.5433, 0.9089], ["O", 0.6753, 0.515, 0.8202], ["O", 0.3753, 0.1888, 0.7929], ["La", 0.1206, 0.9681, 0.6751], ["La", 0.591, 0.9629, 0.7411], ["O", 0.0329, 0.1762, 0.6869], ["O", 0.2604, 0.2978, 0.9114], ["O", 0.0127, 0.2928, 0.8779], ["O", 0.3281, 0.658, 0.6366], ["O", 0.804, 0.1557, 0.9635], ["O", 0.36, 0.7419, 0.7588], ["La", 0.681, 0.9035, 0.8514], ["Hf", 0.809, 0.2794, 0.8681], ["O", 0.837, 0.6586, 0.963], ["La", 0.186, 0.5539, 0.8633], ["O", 0.1843, 0.6376, 0.8136], ["Hf", 0.1958, 0.6963, 0.9351], ["La", 0.5655, 0.474, 0.8674], ["O", 0.3338, 0.1847, 0.9658], ["O", 0.0089, 0.0398, 0.8991], ["O", 0.1712, 0.8328, 0.9641], ["La", 0.1842, 0.7664, 0.7285], ["O", 0.997, 0.5051, 0.6373], ["La", 0.9406, 0.6124, 0.8097], ["Hf", 0.8424, 0.0348, 0.6683], ["O", 0.5012, 0.4948, 0.6379], ["La", 0.5938, 0.591, 0.7803], ["O", 0.3327, 0.951, 0.6917], ["Hf", 0.8503, 0.5312, 0.6642], ["Hf", 0.3918, 0.7851, 0.8038], ["La", 0.5743, 0.1851, 0.6797], ["La", 0.0767, 0.4099, 0.6787], ["Hf", 0.3398, 0.337, 0.6613], ["O", 0.6708, 0.8306, 0.9622], ["O", 0.8569, 0.8771, 0.6937], ["O", 0.585, 0.22, 0.7364], ["O", 0.4301, 0.8276, 0.8481], ["O", 0.0008, 0.0079, 0.9616], ["O", 0.6168, 0.2689, 0.856], ["O", 0.8335, 0.6737, 0.6378], ["O", 0.3229, 0.647, 0.9645], ["O", 0.2648, 0.5691, 0.9122], ["La", 0.781, 0.7869, 0.9256], ["O", 0.838, 0.3576, 0.6892], ["O", 0.8427, 0.1743, 0.6378], ["O", 0.3598, 0.2151, 0.6917], ["O", 0.9353, 0.4736, 0.8505], ["O", 0.5011, 0.9988, 0.6378], ["O", 0.8471, 0.3822, 0.7828], ["O", 0.356, 0.7244, 0.6978], ["O", 0.4884, 0.9895, 0.7912], ["La", 0.8071, 0.4398, 0.7349], ["O", 0.8267, 0.6489, 0.7613], ["O", 0.6741, 0.0218, 0.6923], ["O", 0.0393, 0.1274, 0.8304], ["O", 0.1807, 0.3368, 0.6368], ["O", 0.7767, 0.1558, 0.8311], ["O", 0.6488, 0.7229, 0.8796], ["O", 0.5022, 0.5103, 0.9633], ["O", 0.1328, 0.959, 0.7281], ["O", 0.1032, 0.1275, 0.7731], ["Hf", 0.1748, 0.0689, 0.8099], ["O", 0.3744, 0.4412, 0.7568], ["La", 0.9626, 0.2322, 0.7928], ["La", 0.6278, 0.6793, 0.6813], ["La", 0.918, 0.9059, 0.7477], ["O", 0.4961, 0.0032, 0.9639], ["O", 0.0096, 0.5143, 0.9633], ["O", 0.6912, 0.5049, 0.6925], ["Hf", 0.3524, 0.8268, 0.661], ["Hf", 0.8388, 0.502, 0.9347], ["O", 0.1616, 0.3378, 0.9653], ["O", 0.9888, 0.005, 0.6374], ["O", 0.0177, 0.6208, 0.9111]]}, "structure_after_r2scan": {"lattice_angstrom": [[9.228, 5.328, 0.0], [-9.228, 5.328, 0.0], [0.0, 0.0, 45.558]], "sites_fractional": [["Si", 0.0005, 0.5014, 0.6013], ["Si", 0.1701, 0.8328, 0.6016], ["Si", 0.998, 0.0015, 0.6017], ["Si", 0.1681, 0.3333, 0.6006], ["Si", 0.3331, 0.6633, 0.6008], ["Si", 0.3321, 0.165, 0.6005], ["Si", 0.5022, 0.5004, 0.6012], ["Si", 0.6692, 0.8372, 0.6033], ["Si", 0.5026, 0.0019, 0.6012], ["Si", 0.6688, 0.3363, 0.6021], ["Si", 0.834, 0.6699, 0.6018], ["Si", 0.836, 0.1694, 0.6021], ["C", 0.1675, 0.6663, 0.5876], ["C", 0.335, 0.0, 0.5877], ["C", 0.1658, 0.166, 0.5874], ["C", 0.3355, 0.4994, 0.5873], ["C", 0.5012, 0.8336, 0.5885], ["C", 0.5009, 0.3333, 0.5879], ["C", 0.6673, 0.6693, 0.5886], ["C", 0.8328, 0.0014, 0.5878], ["C", 0.6686, 0.169, 0.5885], ["C", 0.8342, 0.5026, 0.5878], ["C", 0.0028, 0.8353, 0.5888], ["C", 0.0019, 0.3353, 0.588], ["Si", 0.1665, 0.6665, 0.5462], ["Si", 0.3335, 0.9998, 0.5462], ["Si", 0.1661, 0.1663, 0.5461], ["Si", 0.3338, 0.4998, 0.5461], ["Si", 0.5006, 0.8334, 0.5466], ["Si", 0.5003, 0.3333, 0.5464], ["Si", 0.6666, 0.6673, 0.5467], ["Si", 0.8328, 0.0, 0.5465], ["Si", 0.6669, 0.167, 0.5466], ["Si", 0.8333, 0.5004, 0.5464], ["Si", 0.0006, 0.8336, 0.5467], ["Si", 0.0002, 0.3335, 0.5464], ["C", 0.1667, 0.5, 0.5326], ["C", 0.3333, 0.8333, 0.5326], ["C", 0.1667, 1.0, 0.5326], ["C", 0.3333, 0.3333, 0.5326], ["C", 0.5, 0.6667, 0.5326], ["C", 0.5, 0.1667, 0.5326], ["C", 0.6667, 0.5, 0.5326], ["C", 0.8333, 0.8333, 0.5326], ["C", 0.6667, 1.0, 0.5326], ["C", 0.8333, 0.3333, 0.5326], ["C", 0.0, 0.6667, 0.5326], ["C", 0.0, 0.1667, 0.5326], ["Si", 0.1667, 0.5, 0.491], ["Si", 0.3333, 0.8333, 0.491], ["Si", 0.1667, 1.0, 0.491], ["Si", 0.3333, 0.3333, 0.491], ["Si", 0.5, 0.6667, 0.491], ["Si", 0.5, 0.1667, 0.491], ["Si", 0.6667, 0.5, 0.491], ["Si", 0.8333, 0.8333, 0.491], ["Si", 0.6667, 1.0, 0.491], ["Si", 0.8333, 0.3333, 0.491], ["Si", 0.0, 0.6667, 0.491], ["Si", 0.0, 0.1667, 0.491], ["C", 0.1667, 0.6667, 0.4771], ["C", 0.3333, 0.0, 0.4771], ["C", 0.1667, 0.1667, 0.4771], ["C", 0.3333, 0.5, 0.4771], ["C", 0.5, 0.8333, 0.4771], ["C", 0.5, 0.3333, 0.4771], ["C", 0.6667, 0.6667, 0.4771], ["C", 0.8333, 0.0, 0.4771], ["C", 0.6667, 0.1667, 0.4771], ["C", 0.8333, 0.5, 0.4771], ["C", 0.0, 0.8333, 0.4771], ["C", 0.0, 0.3333, 0.4771], ["Si", 0.1667, 0.6667, 0.4357], ["Si", 0.3333, 0.0, 0.4357], ["Si", 0.1667, 0.1667, 0.4357], ["Si", 0.3333, 0.5, 0.4357], ["Si", 0.5, 0.8333, 0.4357], ["Si", 0.5, 0.3333, 0.4357], ["Si", 0.6667, 0.6667, 0.4357], ["Si", 0.8333, 0.0, 0.4357], ["Si", 0.6667, 0.1667, 0.4357], ["Si", 0.8333, 0.5, 0.4357], ["Si", 0.0, 0.8333, 0.4357], ["Si", 0.0, 0.3333, 0.4357], ["C", 1.0, 0.5, 0.422], ["C", 0.1667, 0.8333, 0.422], ["C", 0.0, 0.0, 0.422], ["C", 0.1667, 0.3333, 0.422], ["C", 0.3333, 0.6667, 0.422], ["C", 0.3333, 0.1667, 0.422], ["C", 0.5, 0.5, 0.422], ["C", 0.6667, 0.8333, 0.422], ["C", 0.5, 1.0, 0.422], ["C", 0.6667, 0.3333, 0.422], ["C", 0.8333, 0.6667, 0.422], ["C", 0.8333, 0.1667, 0.422], ["Si", 1.0, 0.5, 0.3805], ["Si", 0.1667, 0.8333, 0.3805], ["Si", 0.0, 0.0, 0.3805], ["Si", 0.1667, 0.3333, 0.3805], ["Si", 0.3333, 0.6667, 0.3805], ["Si", 0.3333, 0.1667, 0.3805], ["Si", 0.5, 0.5, 0.3805], ["Si", 0.6667, 0.8333, 0.3805], ["Si", 0.5, 1.0, 0.3805], ["Si", 0.6667, 0.3333, 0.3805], ["Si", 0.8333, 0.6667, 0.3805], ["Si", 0.8333, 0.1667, 0.3805], ["C", 0.1667, 0.6667, 0.3666], ["C", 0.3333, 0.0, 0.3666], ["C", 0.1667, 0.1667, 0.3666], ["C", 0.3333, 0.5, 0.3666], ["C", 0.5, 0.8333, 0.3666], ["C", 0.5, 0.3333, 0.3666], ["C", 0.6667, 0.6667, 0.3666], ["C", 0.8333, 0.0, 0.3666], ["C", 0.6667, 0.1667, 0.3666], ["C", 0.8333, 0.5, 0.3666], ["C", 0.0, 0.8333, 0.3666], ["C", 0.0, 0.3333, 0.3666], ["H", 0.1667, 0.6667, 0.3431], ["H", 0.3333, 0.0, 0.3431], ["H", 0.1667, 0.1667, 0.3431], ["H", 0.3333, 0.5, 0.3431], ["H", 0.5, 0.8333, 0.3431], ["H", 0.5, 0.3333, 0.3431], ["H", 0.6667, 0.6667, 0.3431], ["H", 0.8333, 0.0, 0.3431], ["H", 0.6667, 0.1667, 0.3431], ["H", 0.8333, 0.5, 0.3431], ["H", 0.0, 0.8333, 0.3431], ["H", 0.0, 0.3333, 0.3431], ["Si", 0.0014, 0.5016, 0.9999], ["Si", 0.1667, 0.8337, 0.0005], ["Si", 0.9985, 0.0007, 0.9983], ["Si", 0.1636, 0.3318, 0.0021], ["Si", 0.3325, 0.6637, 0.0008], ["Si", 0.3337, 0.1699, 0.001], ["Si", 0.5023, 0.5011, 0.9998], ["Si", 0.6664, 0.8326, 0.998], ["Si", 0.4964, 0.9978, 0.0], ["Si", 0.6664, 0.331, 0.9997], ["Si", 0.8337, 0.6654, 0.9995], ["Si", 0.8249, 0.1621, 0.9998], ["C", 0.1671, 0.6668, 0.0141], ["C", 0.332, 0.0005, 0.014], ["C", 0.1639, 0.1655, 0.0141], ["C", 0.3334, 0.4981, 0.0142], ["C", 0.4996, 0.8319, 0.013], ["C", 0.5028, 0.3355, 0.0136], ["C", 0.6679, 0.6673, 0.0131], ["C", 0.8319, 0.9992, 0.0129], ["C", 0.6627, 0.1647, 0.0142], ["C", 0.8332, 0.4989, 0.0133], ["C", 0.9991, 0.8338, 0.0128], ["C", 0.9955, 0.3314, 0.0133], ["Si", 0.1667, 0.6668, 0.0553], ["Si", 0.3331, 1.0, 0.0552], ["Si", 0.1655, 0.1658, 0.0553], ["Si", 0.3337, 0.4996, 0.0555], ["Si", 0.5002, 0.8331, 0.0548], ["Si", 0.501, 0.334, 0.0551], ["Si", 0.667, 0.6669, 0.0548], ["Si", 0.8331, 0.9996, 0.0546], ["Si", 0.6658, 0.1662, 0.0553], ["Si", 0.8331, 0.4996, 0.055], ["Si", 0.9996, 0.8336, 0.0547], ["Si", 0.9986, 0.3327, 0.0551], ["C", 0.1667, 0.5, 0.069], ["C", 0.3333, 0.8333, 0.069], ["C", 0.1667, 1.0, 0.069], ["C", 0.3333, 0.3333, 0.069], ["C", 0.5, 0.6667, 0.069], ["C", 0.5, 0.1667, 0.069], ["C", 0.6667, 0.5, 0.069], ["C", 0.8333, 0.8333, 0.069], ["C", 0.6667, 1.0, 0.069], ["C", 0.8333, 0.3333, 0.069], ["C", 0.0, 0.6667, 0.069], ["C", 0.0, 0.1667, 0.069], ["Si", 0.1667, 0.5, 0.1105], ["Si", 0.3333, 0.8333, 0.1105], ["Si", 0.1667, 1.0, 0.1105], ["Si", 0.3333, 0.3333, 0.1105], ["Si", 0.5, 0.6667, 0.1105], ["Si", 0.5, 0.1667, 0.1105], ["Si", 0.6667, 0.5, 0.1105], ["Si", 0.8333, 0.8333, 0.1105], ["Si", 0.6667, 1.0, 0.1105], ["Si", 0.8333, 0.3333, 0.1105], ["Si", 0.0, 0.6667, 0.1105], ["Si", 0.0, 0.1667, 0.1105], ["C", 0.1667, 0.6667, 0.1244], ["C", 0.3333, 0.0, 0.1244], ["C", 0.1667, 0.1667, 0.1244], ["C", 0.3333, 0.5, 0.1244], ["C", 0.5, 0.8333, 0.1244], ["C", 0.5, 0.3333, 0.1244], ["C", 0.6667, 0.6667, 0.1244], ["C", 0.8333, 0.0, 0.1244], ["C", 0.6667, 0.1667, 0.1244], ["C", 0.8333, 0.5, 0.1244], ["C", 0.0, 0.8333, 0.1244], ["C", 0.0, 0.3333, 0.1244], ["Si", 0.1667, 0.6667, 0.1658], ["Si", 0.3333, 0.0, 0.1658], ["Si", 0.1667, 0.1667, 0.1658], ["Si", 0.3333, 0.5, 0.1658], ["Si", 0.5, 0.8333, 0.1658], ["Si", 0.5, 0.3333, 0.1658], ["Si", 0.6667, 0.6667, 0.1658], ["Si", 0.8333, 0.0, 0.1658], ["Si", 0.6667, 0.1667, 0.1658], ["Si", 0.8333, 0.5, 0.1658], ["Si", 0.0, 0.8333, 0.1658], ["Si", 0.0, 0.3333, 0.1658], ["C", 1.0, 0.5, 0.1795], ["C", 0.1667, 0.8333, 0.1795], ["C", 0.0, 0.0, 0.1795], ["C", 0.1667, 0.3333, 0.1795], ["C", 0.3333, 0.6667, 0.1795], ["C", 0.3333, 0.1667, 0.1795], ["C", 0.5, 0.5, 0.1795], ["C", 0.6667, 0.8333, 0.1795], ["C", 0.5, 1.0, 0.1795], ["C", 0.6667, 0.3333, 0.1795], ["C", 0.8333, 0.6667, 0.1795], ["C", 0.8333, 0.1667, 0.1795], ["Si", 1.0, 0.5, 0.2211], ["Si", 0.1667, 0.8333, 0.2211], ["Si", 0.0, 0.0, 0.2211], ["Si", 0.1667, 0.3333, 0.2211], ["Si", 0.3333, 0.6667, 0.2211], ["Si", 0.3333, 0.1667, 0.2211], ["Si", 0.5, 0.5, 0.2211], ["Si", 0.6667, 0.8333, 0.2211], ["Si", 0.5, 1.0, 0.2211], ["Si", 0.6667, 0.3333, 0.2211], ["Si", 0.8333, 0.6667, 0.2211], ["Si", 0.8333, 0.1667, 0.2211], ["C", 0.1667, 0.6667, 0.2349], ["C", 0.3333, 0.0, 0.2349], ["C", 0.1667, 0.1667, 0.2349], ["C", 0.3333, 0.5, 0.2349], ["C", 0.5, 0.8333, 0.2349], ["C", 0.5, 0.3333, 0.2349], ["C", 0.6667, 0.6667, 0.2349], ["C", 0.8333, 0.0, 0.2349], ["C", 0.6667, 0.1667, 0.2349], ["C", 0.8333, 0.5, 0.2349], ["C", 0.0, 0.8333, 0.2349], ["C", 0.0, 0.3333, 0.2349], ["H", 0.1667, 0.6667, 0.2584], ["H", 0.3333, 0.0, 0.2584], ["H", 0.1667, 0.1667, 0.2584], ["H", 0.3333, 0.5, 0.2584], ["H", 0.5, 0.8333, 0.2584], ["H", 0.5, 0.3333, 0.2584], ["H", 0.6667, 0.6667, 0.2584], ["H", 0.8333, 0.0, 0.2584], ["H", 0.6667, 0.1667, 0.2584], ["H", 0.8333, 0.5, 0.2584], ["H", 0.0, 0.8333, 0.2584], ["H", 0.0, 0.3333, 0.2584], ["La", 0.216, 0.0367, 0.9309], ["O", 0.3437, 0.4679, 0.6926], ["O", 0.5774, 0.7122, 0.7328], ["La", 0.9757, 0.1959, 0.9296], ["O", 0.1255, 0.501, 0.7287], ["La", 0.609, 0.2288, 0.804], ["Hf", 0.3263, 0.463, 0.9403], ["O", 0.011, 0.6622, 0.6916], ["O", 0.6778, 0.3274, 0.963], ["O", 0.2799, 0.861, 0.908], ["O", 0.8099, 0.315, 0.914], ["O", 0.3257, 0.1641, 0.6366], ["O", 0.6773, 0.3477, 0.6381], ["La", 0.3236, 0.2002, 0.7425], ["O", 0.6633, 0.0563, 0.8936], ["O", 0.2504, 0.0958, 0.8542], ["La", 0.4167, 0.0187, 0.8715], ["O", 0.678, 0.8475, 0.6396], ["Hf", 0.1486, 0.2059, 0.8698], ["O", 0.1872, 0.8327, 0.6381], ["Hf", 0.6219, 0.143, 0.9343], ["O", 0.5608, 0.749, 0.8068], ["O", 0.0701, 0.861, 0.8006], ["O", 0.8014, 0.0368, 0.7631], ["O", 0.4723, 0.1596, 0.913], ["Hf", 0.3436, 0.572, 0.7307], ["O", 0.3015, 0.4078, 0.8562], ["O", 0.7131, 0.5391, 0.9091], ["O", 0.6737, 0.5064, 0.8194], ["O", 0.3727, 0.1832, 0.7934], ["La", 0.1183, 0.9645, 0.675], ["La", 0.5854, 0.9542, 0.7406], ["O", 0.029, 0.1728, 0.6869], ["O", 0.2512, 0.2913, 0.9125], ["O", 0.0088, 0.2867, 0.8782], ["O", 0.3283, 0.6572, 0.6368], ["O", 0.8039, 0.1548, 0.9638], ["O", 0.3561, 0.7345, 0.759], ["La", 0.6761, 0.8996, 0.8519], ["Hf", 0.8073, 0.2752, 0.8684], ["O", 0.836, 0.656, 0.9631], ["La", 0.1836, 0.549, 0.8638], ["O", 0.1819, 0.6315, 0.8137], ["Hf", 0.1952, 0.6944, 0.9354], ["La", 0.5668, 0.4698, 0.8675], ["O", 0.3347, 0.1831, 0.966], ["O", 0.0039, 0.0319, 0.8993], ["O", 0.1714, 0.8316, 0.9643], ["La", 0.1818, 0.7606, 0.7281], ["O", 0.9954, 0.5031, 0.6374], ["La", 0.9399, 0.6063, 0.8095], ["Hf", 0.8394, 0.0318, 0.668], ["O", 0.4991, 0.4927, 0.6379], ["La", 0.5914, 0.5854, 0.7802], ["O", 0.332, 0.9478, 0.692], ["Hf", 0.8468, 0.5275, 0.6639], ["Hf", 0.3895, 0.7791, 0.8041], ["La", 0.5704, 0.1831, 0.6794], ["La", 0.0731, 0.4059, 0.6782], ["Hf", 0.3376, 0.3346, 0.6609], ["O", 0.6716, 0.8302, 0.9623], ["O", 0.8536, 0.8735, 0.6934], ["O", 0.5812, 0.2189, 0.737], ["O", 0.4244, 0.8218, 0.8484], ["O", 0.0006, 0.0058, 0.962], ["O", 0.6148, 0.2642, 0.8562], ["O", 0.831, 0.671, 0.638], ["O", 0.3215, 0.6442, 0.9648], ["O", 0.2669, 0.5702, 0.9122], ["La", 0.7802, 0.7839, 0.926], ["O", 0.8342, 0.3533, 0.6889], ["O", 0.8423, 0.1727, 0.6379], ["O", 0.3542, 0.2111, 0.6916], ["O", 0.9322, 0.4689, 0.8509], ["O", 0.5002, 0.9981, 0.6379], ["O", 0.8479, 0.3776, 0.7824], ["O", 0.3583, 0.723, 0.6978], ["O", 0.4861, 0.983, 0.7914], ["La", 0.8053, 0.4355, 0.7344], ["O", 0.8282, 0.6454, 0.7613], ["O", 0.6694, 0.0178, 0.6919], ["O", 0.0397, 0.1285, 0.8304], ["O", 0.1791, 0.3347, 0.6368], ["O", 0.7739, 0.1507, 0.8314], ["O", 0.6531, 0.7201, 0.8792], ["O", 0.4989, 0.5071, 0.9635], ["O", 0.1313, 0.955, 0.7281], ["O", 0.1001, 0.1218, 0.7729], ["Hf", 0.1719, 0.0655, 0.8102], ["O", 0.3719, 0.4363, 0.7567], ["La", 0.9579, 0.2245, 0.7923], ["La", 0.6245, 0.6755, 0.6806], ["La", 0.9142, 0.9002, 0.747], ["O", 0.4956, 0.0012, 0.9641], ["O", 0.0095, 0.5145, 0.9636], ["O", 0.687, 0.5001, 0.6921], ["Hf", 0.353, 0.8257, 0.6608], ["Hf", 0.8385, 0.4983, 0.9349], ["O", 0.16, 0.3377, 0.9654], ["O", 0.9872, 0.0024, 0.6375], ["O", 0.0175, 0.6154, 0.9113]]}, "definitions": "The barrier for holes is the channel's valence edge less the insulator's, and that for electrons is the insulator's conduction edge less the channel's. By our own rule, the glass's valence edge passes over one filled level for every 20 anions, which in oxides usually puts it 0.2 to 0.7 eV under the highest, and with nitrogen can put it further. Its conduction edge passes over up to as many empty levels that are spread over fewer than ten atoms.", "run_times": ["r²SCAN and HSE06 on the channel's crystal (8 atoms): 8 s on 16 vCPUs (Intel Xeon).", "melt, quench and vibrations of the glass with PET-MAD, 6 runs (100 atoms): 1,805 to 3,463 s each on 4 vCPUs (AMD EPYC).", "r²SCAN relaxation of the glass in the DFT code, 6 runs (100 atoms): 272 to 474 s each on 16 vCPUs (AMD EPYC, Intel Xeon).", "levels of the glass in the DFT code, once with HSE06 and twice with dielectric-dependent PBE0, 6 runs (100 atoms): 453 to 999 s each on 16 vCPUs (AMD EPYC, Intel Xeon).", "melt and quench of the insulator on the channel with PET-MAD, 10 runs (269 atoms): 678 to 1,747 s each on 16 vCPUs (AMD EPYC, Intel Xeon).", "r²SCAN relaxation of the stack in the DFT code, 10 runs (365 atoms): 218 to 701 s each on 16 vCPUs (AMD EPYC, Intel Xeon)."]}